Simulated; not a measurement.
{"formula": "FeRhIr", "space_group": "P3m1", "property": "Mössbauer parameters", "of": {"nucleus": "193Ir"}, "method": {"name": "r²SCAN", "program": "dft", "known_error": "These runs use the DFT code's usual PAW data, as the ground state did."}, "notes": ["The hyperfine field rests on the calculated magnetic order, leaves out its orbital and dipolar parts, which can be as large, and isn't given as a value. It has hardly been tested at this nucleus, and may be several times off.", "Spin–orbit coupling is left out, which can move the gradients at and beside Ir. In our tests it moved some heavy elements' by next to nothing, and Bi's in Bi₂Se₃ by over half.", "The gradients are those of the magnetic state, whose order, uneven filling of the orbitals or slight distortion can give a site a gradient or an asymmetry that the structure's symmetry forbids.", "The remaining notes are on the crystal's structure and ground state.", "r²SCAN puts the magnetic metals Cr, Fe and Co too low in energy beside many of their compounds, so one that has been made can seem unstable, most of all where that element is among its competing phases.", "r²SCAN can give a metal moments that are too large, or that the real one lacks, and can choose the wrong order."], "values": {"sites": {"Ir": {"isomer_shift_mm_per_s": 0.52, "quadrupole_splitting_mm_per_s": 0.47, "Vzz_1e21_V_per_m2": 3.02, "asymmetry": 0, "Vzz_axis": "along c", "contact_hyperfine_field_T": null}}}, "structure": {"cell": {"a": 2.695, "c": 6.45}, "sites": [["Fe", "1a", 0, 0, 0], ["Rh", "1b", "1/3", "2/3", 0.3213], ["Ir", "1c", "2/3", "1/3", 0.6776]], "relaxed_in": "r²SCAN", "starting_structure": "a calculated one from the Alexandria database"}, "ground_state": {"method": "r²SCAN", "program": "dft", "energy_above_hull_meV_per_atom": 108, "magnetic_order": "antiferromagnetic"}, "notes_on_the_results": {"notes": ["The parameters are for atoms at rest. Velocities are for the γ ray of 73 keV. The splitting has the sign of eQVzz, for the ground level's tabulated quadrupole moment Q of +751 mb (Stone, IAEA, INDC(NDS)-0833, 2021).", "At Ir, a coarser mesh of k-points changes the quadrupole splitting by 0.09 mm/s.", "At Ir the calculation gives a contact hyperfine field of size 33.3 T.", "By Löwdin's projections in the DFT code, Ir's d orbitals hold 7.95 electrons, and dxy + dx²−y² − (dxz + dyz)/2 − dz² is −0.20, with z along the axis of Vzz. These counts move charge from anions to cations, so they compare only between sites with like neighbours, and to about 0.03 electron. A positive imbalance makes Vzz more positive, but uneven p orbitals, which aren't counted, often outweigh it.", "The isomer shift is against Ir metal, from the density at the nucleus by a straight line that is fitted to the measured shifts of 7 sites. So few sites make the known error itself unsure, and five of them are complex ions, which we calculated in salts of our own choice."]}, "run_times": {"this_property": ["r²SCAN single point with electric field gradients (6 atoms, 6,300 k-points, spin-polarised): 41 s on 16 vCPUs (Intel Xeon).", "r²SCAN single point with electric field gradients on a coarser k-mesh as a check (6 atoms, 2,304 k-points, spin-polarised): 3.3 min on 4 vCPUs (Intel Xeon).", "r²SCAN single point (6 atoms, 1,296 k-points, spin-polarised): 40 s on 4 vCPUs (AMD EPYC).", "Together these used 27 vCPU-minutes."]}}